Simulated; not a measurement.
{"formula": "BiMnIn2Se6", "space_group": "C2/c", "property": "band gap", "method": {"name": "HSE06, without phonons or spin–orbit coupling", "program": "dft", "known_error": "In our tests HSE06 and r²SCAN disagreed on which magnets are half-metals, as on Co₂MnSi and Co₂FeSi, and we have no test of one spin's gap against measurement."}, "notes": ["HSE06 exaggerates a metal's splitting of the spins, and can make a half-metal of one that really has no such gap, or no moments.", "The calculation keeps the crystal's symmetry, so it could miss a gap that needs orbitals or charges to order, or atoms to pair.", "The remaining notes are on the crystal's structure and ground state.", "Without a U, r²SCAN+rVV10 can turn an insulating sulfide or selenide with moments into a metal, as r²SCAN did GaV₄S₈ in our tests, though most such metals had no gap in HSE06 either.", "r²SCAN+rVV10 can give a metal moments that are too large, or that the real one lacks, and can choose the wrong order."], "structure": {"cell": {"a": 12.801, "b": 12.307, "c": 7.021, "beta": 101.39}, "sites": [["Bi", "4e", 0, 0.0953, 0.25], ["Mn", "4e", 0, 0.7395, 0.25], ["In", "8f", 0.1707, 0.4119, 0.2898], ["Se", "8f", 0.1182, 0.0995, 0.6484], ["Se", "8f", 0.1251, 0.2425, 0.0738], ["Se", "8f", 0.1329, 0.3976, 0.6383]], "relaxed_in": "r²SCAN+rVV10", "starting_structure": "a calculated one from the Alexandria database"}, "values": {"band_gap_eV": 0.0, "gap_of_one_spin_eV": 2.1}, "ground_state": {"method": "r²SCAN+rVV10", "program": "dft", "energy_above_hull_meV_per_atom": 79, "band_gap_eV": 0.0, "band_gap_with_spin_orbit_eV": 0.0, "magnetic_order": "ferromagnetic"}, "notes_on_the_results": {"notes": ["The valence and conduction bands overlap, by at least 0.16 eV.", "It is a half-metal in HSE06: the minority spin has a gap of 2.10 eV, with the Fermi level about 0.3 eV above the gap's lower edge.", "In r²SCAN+rVV10 it is a half-metal too."]}, "run_times": {"this_property": ["HSE06 single point with band energies, 2 runs (20 atoms, 36 k-points, bands at 12 k-points, spin-polarised): 95 s to 2.0 min each on 32 vCPUs.", "PBEsol+U single point, 2 runs (20 atoms, 9 k-points, spin-polarised): 15 to 23 s each on 4 vCPUs (Intel Xeon).", "PBEsol+U search for the lowest filling of the orbitals (20 atoms, 9 k-points, spin-polarised, light settings): 47 s on 4 vCPUs (Intel Xeon).", "Together these used 2.0 vCPU-hours."]}}